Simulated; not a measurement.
{"formula": "CaAl2Si2O7(OH)2·H2O", "space_group": "Pna2_1", "property": "relaxed structure and formation energy", "method": {"name": "r²SCAN", "program": "dft", "known_error": "On oxides and halides in our tests, it missed measured formation enthalpies by 0.07 eV per atom and volumes by 1% on average. Its competing phases and elements may have used any of our builds. Put on one zero, their energies agreed within 0.13 meV per atom in nine of ten, but about one magnetic run in fifty ended in another state."}, "notes": ["The hull is built from a list of measured and predicted phases of these elements, in the same method. Most of those were relaxed by a learned potential and then loosely by DFT, which in a few left the potential's cell as it was.", "The formation energy leaves out zero-point energy, which matters with so much hydrogen.", "A label such as Al1 counts that element's sites, in the structure's order.", "The gap in r²SCAN is typically 20 to 30% too narrow, by our tests."], "structure": {"cell": {"a": 13.076, "b": 8.758, "c": 5.866}, "sites": [["Ca", "4a", 0.2483, 0.0812, -0.0249], ["Al", "4a", -0.0018, 0.5031, 0.2441], ["Al", "4a", -0.001, 1.0003, 0.7383], ["H", "4a", 0.0251, 0.7816, 0.4892], ["H", "4a", 0.105, 0.3304, 0.0139], ["H", "4a", 0.1706, 0.8776, 0.4978], ["H", "4a", 0.2229, 0.4447, 0.9224], ["Si", "4a", 0.1316, 0.2292, 0.489], ["Si", "4a", 0.1344, 0.7267, 0.9921], ["O", "4a", 0.0397, 0.3801, 0.9994], ["O", "4a", 0.0501, 0.888, 0.4901], ["O", "4a", 0.0627, 0.3864, 0.4884], ["O", "4a", 0.0656, 0.8839, 0.9846], ["O", "4a", 0.1182, 0.127, 0.2611], ["O", "4a", 0.1139, 0.1292, 0.7168], ["O", "4a", 0.125, 0.6153, 0.7715], ["O", "4a", 0.1166, 0.626, 0.2192], ["O", "4a", 0.2466, 0.861, 0.506], ["O", "4a", 0.2488, 0.2992, 0.4999]], "relaxed_in": "r²SCAN", "before_relaxation": {"source": "a measured one from the Crystallography Open Database", "space_group": "Pna2_1", "cell": {"a": 13.094, "b": 8.762, "c": 5.855}, "sites": [["Ca", "4a", 0.2489, 0.0818, 0], ["Al", "4a", 0.0004, 0.5005, 0.2434], ["Al", "4a", 0.0013, 0.9979, 0.7392], ["H", "4a", 0.037, 0.789, 0.5014], ["H", "4a", 0.086, 0.326, 0.0364], ["H", "4a", 0.183, 0.89, 0.4894], ["H", "4a", 0.217, 0.439, 0.9514], ["Si", "4a", 0.1318, 0.23, 0.4903], ["Si", "4a", 0.1344, 0.7279, 0.9924], ["O", "4a", 0.0403, 0.382, 0.9927], ["O", "4a", 0.0508, 0.8895, 0.4872], ["O", "4a", 0.063, 0.3868, 0.4958], ["O", "4a", 0.0657, 0.8847, 0.9923], ["O", "4a", 0.1142, 0.1318, 0.2609], ["O", "4a", 0.118, 0.1265, 0.7171], ["O", "4a", 0.1192, 0.6231, 0.7686], ["O", "4a", 0.1216, 0.6219, 0.2173], ["O", "4a", 0.2481, 0.8594, 0.4804], ["O", "4a", 0.2489, 0.2999, 0.4858]]}}, "values": {"formation_energy_eV_per_atom": -2.567, "energy_above_hull_meV_per_atom": 0, "cohesive_energy_eV_per_atom": 5.53, "band_gap_eV": 6.02, "gap_is_direct": true, "least_direct_gap_eV": 6.02, "density_g_per_cm3": 3.11, "volume_Å3_per_atom": 8.84, "magnetic_order": "none", "dimensions_of_bonding": 3, "is_polar": true, "nearest_neighbours_Å": {"H–O": 0.96, "Si–O": 1.61, "Al–O": 1.87, "Ca–O": 2.35}, "neighbours": {"Ca": "6 O at 2.35 to 2.47 Å [CaO₆ octahedron, angles 79 to 103°; 2 more O at 2.95 to 3.00 Å]", "Al1 and Al2": "6 O at 1.87 to 1.99 Å [AlO₆ octahedron, angles 79 to 104°]", "H1 and H3": "1 O at 0.99 to 1.01 Å, facing 1 O at 1.58 to 1.65 Å (O–H···O 168 to 175°)", "H2": "1 O at 0.96 Å, facing 1 O at 1.96 Å (O–H···O 145°)", "H4": "1 O at 0.97 Å, facing 1 O at 2.16 Å (O–H···O 168°)", "Si1 and Si2": "4 O at 1.61 to 1.65 Å [SiO₄ tetrahedron, angles 101 to 116°]", "O1 and O2": "1 H at 0.96 to 0.99 Å and 2 Al at 1.87 to 1.88 Å (Al–O–Al 102 to 103°)", "O3 and O4": "1 Si at 1.64 to 1.65 Å and 2 Al at 1.95 to 1.99 Å", "O5, O6, O7 and O8": "1 Si at 1.61 to 1.63 Å, 1 Al at 1.88 to 1.92 Å (Si–O–Al 117 to 120°) and 1 Ca at 2.35 to 2.42 Å", "O9": "2 H at 0.97 and 1.01 Å (106° apart) and 1 Ca at 2.46 Å", "O10": "2 Si at 1.65 Å (135° apart) and 1 Ca at 2.47 Å"}, "shortest_distances_of_other_pairs_Å": {"Al–Al": 2.93, "Al–Si": 3.02, "Si–Si": 3.06, "Ca–Si": 3.44, "Ca–Al": 3.61}, "lowest_mixture_of_other_formulas": [{"formula": "CaAlSiO4(OH)", "space_group": "P2_12_12_1", "share_of_atoms": 0.474, "formation_energy_eV_per_atom": -2.943, "structure_is_from": "the Materials Project"}, {"formula": "Al(OH)3", "space_group": "P2_12_12_1", "share_of_atoms": 0.368, "formation_energy_eV_per_atom": -1.881, "structure_is_from": "the Materials Project"}, {"formula": "SiO2", "space_group": "P3_221", "share_of_atoms": 0.158, "formation_energy_eV_per_atom": -3.021, "structure_is_from": "the Materials Project"}], "energy_above_that_mixture_meV_per_atom": -3}, "measured": ["Measured at 110 K: a = 13.094 Å, b = 8.762 Å and c = 5.855 Å (Libowitzky and Armbruster, American Mineralogist 80, 1277, 1995; COD 9001707). The relaxed volume is the same. In the measured cell, the relaxed fractional coordinates put every atom but H within 0.16 Å of its measured place, and every H within 0.29 Å. A measured place of H is often rough, above all where it was found with X-rays, which hardly see H and put it too near the atom that it is bonded to.", "Measured on CaAl2(OH)2Si2O7(H2O) (lawsonite, Cmcm): density 3.08 g/cm³.", "Measured on CaAl2(Si2O7)(OH)2(H2O) (lawsonite, Cmcm): density 3.09 g/cm³ (specific gravity).", "Measured on CaAl2Si2O7(OH)2(H2O) (lawsonite, Cmcm): density 3.1 g/cm³ (given as specific gravity).", "Measured on CaAl2Si2O8(H2O)2 (lawsonite, Cmcm): formation enthalpy -4858.5 kJ/mol.", "Measured on CaAl2Si2O7(OH)2(H2O) (lawsonite, Cmcm): formation enthalpy -4879.1 kJ/mol (298.15 K).", "Measured: volume 8.84 Å³/atom (110 K, diffraction)."], "notes_on_the_results": {"notes": ["DFT reaches this structure both by itself and after a learned potential has taken the relaxation's first steps. No distortion of lower symmetry was looked for, except any that an order of spins or orbitals brings, so the crystal may be unstable against one.", "Through its 6 O, Ca shares corners with 4 Al and 6 Si. Through its 6 O, each Al shares edges with 2 Al, and corners with 2 Ca and 4 Si. Through its 4 O, each Si shares corners with 3 Ca, 4 Al and 1 Si (Si–O–Si 135°).", "The formation energy is relative to fcc Ca, fcc Al, H₂ molecules, diamond Si and O₂ molecules.", "The Al(OH)₃ in the mixture lies 4 meV per atom below a measured form, which is in space group P2_1/c (COD 1200016).", "Another structure of this formula, a measured one (COD 9010839) in space group Cmcm, lies 3 meV per atom above the crystal, which counts as a tie, and has nearly the same volume.", "The relaxed crystal is itself among the listed phases, one from the Materials Project, and the Materials Project or the COD lists a sample in its space group.", "No moments survive from a start with parallel spins.", "The band gap is direct, at Γ."]}, "run_times": {"relaxation_and_ground_state": ["The learned potential PET-MAD, first guess at the structure, which DFT may not use (76 atoms): 62 s on 4 vCPUs (AMD EPYC).", "r²SCAN single point, 3 runs (76 atoms): from 27 s to 30 s (both of those: 16 k-points, spin-polarised) on 16 vCPUs (AMD EPYC), summing to 85 s.", "r²SCAN relaxation, 2 runs (76 atoms): 18 s (12 k-points, 9 steps) and 32 s (16 k-points, 7 steps) on 16 vCPUs (AMD EPYC).", "r²SCAN single point with band energies, 2 runs (76 atoms, 16 k-points): 14 s (bands at 4 k-points) and 37 s (bands at 42 k-points) on 16 vCPUs (AMD EPYC).", "Together these used 54 vCPU-minutes."]}}